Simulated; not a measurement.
{"formula": "TlBa2CuHgO5", "space_group": "I4mm", "property": "dielectric response", "method": {"name": "PBEsol+U (U = 7 eV on Cu) perturbation theory, at 0 K", "program": "dft", "known_error": "In our tests of PBEsol on magnetic insulators, nearly all with a U, the electronic permittivity was typically 17% above the measured one (17 crystals, whose mean errors ran from 5 to 40%), and the static one typically 15% off, mostly too high, and at worst by about 43% (19, many measured at room temperature)."}, "notes": ["HSE06, or a U, can also open a gap in a crystal that is really a metal, and an insulator's response then doesn't apply to it.", "The remaining notes are on the crystal's structure and ground state.", "r²SCAN binds monovalent Cu in oxides too weakly against divalent Cu and the metal, by about 0.1 eV for each Cu atom in our test against measurement. So it makes Cu₂O unstable against CuO and Cu, though the real one is stable.", "Without a U, r²SCAN can turn an insulating oxide or halide with moments into a metal.", "r²SCAN can give a metal moments that are too large, or that the real one lacks, and can choose the wrong order."], "caution": "The crystal's structure or ground state is in some doubt; see the notes after the results.", "structure": {"cell": {"a": 3.933, "c": 22.804}, "sites": [["Tl", "2a", 0, 0, 0], ["Ba", "2a", 0, 0, 0.2192], ["Ba", "2a", 0, 0, 0.3855], ["Cu", "2a", 0, 0, 0.8101], ["Hg", "2a", 0, 0, 0.5937], ["O", "2a", 0, 0, 0.506], ["O", "2a", 0, 0, 0.6801], ["O", "2a", 0, 0, 0.9012], ["O", "4b", 0, 0.5, 0.3004]], "relaxed_in": "r²SCAN", "starting_structure": "a calculated one from the Materials Project"}, "values": {"static_permittivity": null, "electronic_permittivity": null, "ionic_permittivity": null, "refractive_index": null, "principal_refractive_indices": null, "birefringence": null, "reflectance_below_the_gap": null, "electronic_polarisability_Å3_per_formula_unit": null, "static_permittivity_tensor": null, "electronic_permittivity_tensor": null, "born_charges_e": null, "infrared_active_frequencies_cm-1": null, "permittivity_that_each_adds": null, "other_optical_frequencies_cm-1": null, "highest_polar_longitudinal_frequency_cm-1": null}, "ground_state": {"method": "r²SCAN", "program": "dft", "energy_above_hull_meV_per_atom": 62, "magnetic_order": "antiferromagnetic"}, "notes_on_the_results": {"notes": ["No permittivity is given. In r²SCAN the gap is under 0.3 eV, so the crystal was relaxed again in PBEsol+U, with a U of 7 eV on Cu. These results are for that crystal, and the structure that is given is the one from which it began. The new cell is 0.9% smaller. In PBEsol+U the crystal has no gap, so it screens a steady field completely.", "The crystal has no gap in r²SCAN, and a separate run found one of 0.61 eV in HSE06. Spin–orbit coupling, which is left out, may narrow or close this gap. In our tests on 202 insulators with thallium, it took 0.15 eV off the gap in the median, and up to 1.0.", "The remaining notes are on the crystal's structure and ground state.", "Against the structure on which the magnetic orders were first compared, the lowest one's relaxation strains the crystal by up to 2.3% and shifts atoms by up to 0.12 Å."]}, "run_times": {"this_property": ["PBEsol+U single point, 4 runs (20 atoms, spin-polarised): from 16 s (32 k-points) to 22 s (24 k-points, light settings) on 4 vCPUs (AMD EPYC), summing to 75 s.", "PBEsol+U single point (20 atoms, 270 k-points, spin-polarised): 45 s on 16 vCPUs (AMD EPYC).", "PBEsol+U search for the lowest filling of the orbitals, 2 runs (20 atoms, 9 k-points, spin-polarised, light settings): 14 s to 2.0 min each on 4 vCPUs (AMD EPYC).", "PBEsol+U relaxation (20 atoms, 128 k-points, spin-polarised, 8 steps): 54 s on 16 vCPUs (AMD EPYC).", "PBEsol+U single point with band energies (20 atoms, 270 k-points, bands at 125 k-points, spin-polarised): 93 s on 16 vCPUs (AMD EPYC).", "Together these used 65 vCPU-minutes."]}}